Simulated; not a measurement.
{"material": "P2₁/m HfTe₃(001) on Fm-3m LaMg₃(100)", "family": "joints between two conductors", "design": {"substrate": "LaMg3", "film": "HfTe3", "fit": 1}, "method": "One abrupt interface between two stoichiometric slabs in vacuum, at 0 K, with the film strained to the substrate. Indices are on the axes of each space group's standard setting. Each crystal was relaxed beforehand in r²SCAN+rVV10 in VASP. The learned potential PET-MAD ranked its faces and endings, and with D3 chose the arrangement, and but for magnetic metals and some other magnets set the film's thinning and inner displacements and each slab's far face, which DFT holds as they are. r²SCAN+rVV10 in our DFT code (PAW, 480 eV, dipole correction) relaxed up to 6 Å on each side of the interface, and the same atoms of each slab alone, for up to three pairs of endings. The values are those of the pair with the highest work of separation less the cost of its two cuts, which is the potential's less what the bare slabs gain in DFT.", "check_against_measurements": {"summary": "The works were compared with published values for 30 pairs. The 6 pairs of solid elements, whose values rest on estimated surface energies, were 0.27 J/m² off (root mean square), but the 24 of a metal on a carbide, nitride or boride, mostly measured as liquid drops and then raised by 28% (the median by which the solid metals' calculated surface energies exceed their liquids' measured surface tensions), were 1.3 J/m² too high on average, and their differences hardly beat predicting none (1.15 against 1.26 J/m²). The work functions of 41 faces, nearly all of elements, were 0.31 eV off, and 0.11 eV too low on average. Works between other compounds, and the distance, are unchecked. About a fifth of the library was added after this comparison: most of its magnets, ordered alloys and semimetals, every crystal of over 24 atoms, and those with Pr, Nd or a noble gas.", "properties": {"work of separation": {"bar": "missed, with an error in a change of 1.18 J/m², against a bar of 0.45 and 1.44 for predicting no change", "least_change_taken_as_resolved": "1.45 J/m²"}, "contact potential": {"bar": "missed, with an error in a change of 0.41 eV, against a bar of 0.30 and 0.82 for predicting no change", "least_change_taken_as_resolved": "0.45 eV"}}}, "warnings": ["Nothing tests how far the two crystals would react in time, or whether this interface could be grown. Other faces, endings or oxygen contents can give very different values."], "caution": "Some of these results are doubtful; see the notes after them.", "substrate": {"formula": "LaMg3", "space_group": "Fm-3m", "lattice_lengths_A": [7.47, 7.47, 7.47], "face": "(100)", "cells_in_the_ending": 1, "outer_planes_before_relaxing": "LaMg, Mg₂ at 1.9 Å", "on_the_relaxed_bare_face": "each element's outermost atom lies at a depth of 0.0 Å for La and 0.2 Å for Mg", "bare_work_function_eV": 3.2}, "film": {"formula": "HfTe3", "space_group": "P2_1/m", "lattice_lengths_A": [5.902, 3.93, 10.174], "face": "(001)", "cells_in_the_ending": 1, "outer_planes_before_relaxing": "Te₂, Hf at 1.7 Å, Te at 2.8 Å", "on_the_relaxed_bare_face": "each element's outermost atom lies at a depth of 0.0 Å for Te and 1.7 Å for Hf", "note": "The lattice lengths are the unstrained crystal's, and the bare levels the strained film's.", "bare_work_function_eV": 4.93}, "fit": "6 cells of HfTe₃(001) on 5 of LaMg₃(100), with [100] along [01-3], in 139.5 Å² and 176 atoms; the film is strained by +0.2% and +0.1% in the plane and +0.1% along its normal", "values": {"work_of_separation_J_per_m2": 1.5, "shortest_distance_across_A": 2.79, "contact_potential_eV": 1.74}, "standard_errors": {}, "definitions": {"work_of_separation_J_per_m2": "The energy to part the interface into two relaxed slabs, with the film still strained.", "shortest_distance_across_A": "The shortest distance between an atom of the substrate and one of the film.", "contact_potential_eV": "The film's work function less the substrate's, on the bare faces that join."}, "search": ["the learned potential PET-MAD, with D3's dispersion, relaxed 32 placings of 2 pairs of endings, and has a work of separation of 1.66 J/m² for this one", "LaMg₃ ends, before relaxing and in one cell of its face, in LaMg, Mg₂ at 1.9 Å", "HfTe₃ ends, before relaxing and in one cell of its face, in Te₂, Hf at 1.7 Å, Te at 2.8 Å"], "other_endings": ["in the same DFT with LaMg₃ ending in Mg₂, LaMg at 1.9 Å, which ranks 0.28 J/m² behind: contact potential +1.55 eV and work of separation 1.21 J/m², with a bare work function of 3.39 eV for LaMg₃ and Te–Mg nearest across (its joined cell's furthest atom, of Te, moved 1.99 Å; less sure, for a rearranged joined cell and the start of a reaction or of mixing)"], "bonding": "shortest distance across 2.79 Å (Te–Mg, the film's atom first); contacts within 1.17 times their covalent radii and 0.7 Å of both atoms' shortest: Te–Mg 5.0 per nm² at 2.79–3.19 Å, Te–La 12.9 per nm² at 3.03–3.50 Å", "structure": {"cell_A": [[5.282, 10.564, 0.0], [-10.564, 5.282, 0.0], [0.0, 0.0, 46.08]], "symbols": "Mg Mg La Mg Mg Mg La Mg Mg Mg La Mg Mg Mg La Mg Mg Mg La Mg Mg Mg La Mg Mg Mg La Mg Mg Mg La Mg Mg Mg La Mg Mg Mg La Mg Mg Mg La Mg Mg Mg La Mg Mg Mg La Mg Mg Mg La Mg Mg Mg La Mg Mg Mg La Mg Mg Mg La Mg Mg Mg La Mg Mg Mg La Mg Mg Mg La Mg Te Te Hf Te Te Hf Te Te Te Te Hf Te Te Hf Te Te Te Te Hf Te Te Hf Te Te Te Te Hf Te Te Hf Te Te Te Te Hf Te Te Hf Te Te Te Te Hf Te Te Hf Te Te Te Te Hf Te Te Hf Te Te Te Te Hf Te Te Hf Te Te Te Te Hf Te Te Hf Te Te Te Te Hf Te Te Hf Te Te Te Te Hf Te Te Hf Te Te Te Te Hf Te Te Hf Te Te", "substrate_atoms": 80, "positions_from_the_learned_potential_A": [[-2.64, 5.28, 6.79], [-5.29, 7.92, 6.8], [-2.64, 7.92, 8.76], [-5.28, 5.28, 8.74], [-5.28, 7.92, 10.6], [-2.64, 5.28, 10.6], [-5.28, 5.28, 12.42], [-2.64, 7.92, 12.42], [-2.64, 5.28, 14.29], [-5.28, 7.92, 14.29], [-2.65, 7.95, 16.1], [-5.28, 5.3, 16.12], [-5.24, 8.11, 18.0], [-2.39, 5.3, 17.89], [-5.44, 5.16, 19.65], [-2.7, 7.91, 19.65], [-2.64, 10.56, 6.79], [-5.29, 13.2, 6.8], [-2.64, 13.2, 8.76], [-5.28, 10.56, 8.74], [-5.28, 13.2, 10.6], [-2.64, 10.57, 10.6], [-5.28, 10.56, 12.42], [-2.64, 13.2, 12.42], [-2.64, 10.56, 14.29], [-5.28, 13.2, 14.29], [-2.66, 13.21, 16.14], [-5.23, 10.6, 16.1], [-5.29, 13.23, 17.95], [-2.53, 10.56, 18.01], [-5.1, 10.79, 20.28], [-2.64, 13.27, 19.61], [-7.92, 5.28, 6.79], [-0.0, 2.64, 6.8], [-7.92, 7.92, 8.76], [-5.28, 15.84, 8.74], [0.0, 2.64, 10.6], [-7.92, 5.28, 10.6], [0.0, 0.0, 12.42], [-7.92, 7.92, 12.42], [-7.92, 5.28, 14.29], [0.0, 2.64, 14.29], [-7.89, 7.91, 16.16], [5.18, 10.57, 16.1], [0.01, 2.68, 17.91], [-8.24, 5.26, 17.96], [4.84, 10.61, 20.0], [-7.85, 7.8, 19.55], [-7.92, 10.56, 6.79], [-0.0, 7.92, 6.8], [2.64, 7.92, 8.76], [0.0, 5.28, 8.74], [0.0, 7.92, 10.6], [-7.92, 10.57, 10.6], [0.0, 5.28, 12.42], [2.64, 7.92, 12.42], [2.64, 5.28, 14.29], [-0.0, 7.92, 14.29], [2.62, 7.92, 16.15], [0.09, 5.31, 16.12], [-0.05, 7.99, 18.11], [-7.71, 10.55, 17.99], [0.51, 5.01, 20.37], [2.6, 7.97, 19.62], [2.64, 10.56, 6.79], [-0.0, 13.2, 6.8], [-2.64, 2.64, 8.76], [0.0, 10.56, 8.74], [-5.28, 2.64, 10.6], [2.65, 10.57, 10.6], [0.0, 10.56, 12.42], [-2.64, 2.64, 12.42], [2.64, 10.56, 14.29], [-5.28, 2.64, 14.29], [-2.63, 2.63, 16.04], [-0.05, 10.52, 16.02], [0.01, 13.08, 17.79], [2.36, 10.56, 17.87], [0.05, 11.09, 20.37], [-2.64, 2.65, 19.42], [0.1, 12.06, 39.29], [-3.92, 4.04, 39.25], [-2.8, 1.88, 37.6], [-1.47, 4.52, 36.45], [-4.56, 2.76, 35.42], [-3.23, 5.4, 34.27], [-2.12, 3.25, 32.63], [1.79, 11.04, 32.57], [-4.56, 2.78, 29.22], [-3.28, 5.28, 29.16], [-2.17, 3.14, 27.52], [1.84, 11.05, 26.27], [-3.89, 3.97, 25.23], [0.08, 11.82, 24.13], [-2.58, 5.15, 20.74], [-2.5, 1.72, 22.16], [-2.54, 6.78, 39.29], [-1.28, 9.32, 39.25], [-0.16, 7.16, 37.6], [1.17, 9.8, 36.45], [-1.92, 8.04, 35.42], [-0.59, 10.68, 34.27], [0.52, 8.54, 32.63], [-0.85, 5.76, 32.57], [-1.92, 8.07, 29.22], [-0.64, 10.57, 29.16], [0.47, 8.42, 27.52], [-0.92, 5.77, 26.4], [-1.34, 9.27, 25.33], [-2.86, 6.63, 24.34], [1.08, 9.45, 22.74], [-0.44, 6.68, 22.81], [3.62, 10.3, 39.29], [-0.4, 2.27, 39.25], [-9.84, 5.4, 37.6], [-8.51, 8.04, 36.45], [-1.04, 1.0, 35.42], [0.29, 3.64, 34.27], [-9.16, 6.77, 32.63], [-5.25, 14.56, 32.57], [-1.04, 1.02, 29.22], [0.24, 3.52, 29.16], [-9.21, 6.66, 27.52], [-5.23, 14.56, 26.28], [-0.43, 2.3, 25.29], [3.59, 10.17, 24.1], [-8.7, 8.09, 22.45], [-9.63, 5.33, 22.75], [0.98, 5.02, 39.29], [2.24, 7.56, 39.25], [-7.2, 10.68, 37.6], [-5.87, 13.33, 36.45], [1.6, 6.28, 35.42], [2.93, 8.92, 34.27], [-6.52, 12.06, 32.63], [-7.89, 9.28, 32.57], [1.6, 6.31, 29.22], [2.88, 8.81, 29.16], [-6.57, 11.94, 27.52], [-7.85, 9.3, 26.45], [2.25, 7.5, 25.37], [0.98, 4.87, 24.4], [-5.89, 13.39, 22.25], [-7.42, 10.76, 22.45], [-3.42, 13.82, 39.29], [-7.44, 5.8, 39.25], [-6.32, 3.64, 37.6], [-4.99, 6.28, 36.45], [-8.08, 4.52, 35.42], [-6.75, 7.16, 34.27], [-5.64, 5.01, 32.63], [-1.73, 12.8, 32.57], [-8.09, 4.55, 29.22], [-6.8, 7.05, 29.16], [-5.69, 4.9, 27.52], [-1.65, 12.77, 26.29], [-7.44, 5.77, 25.37], [-3.41, 13.59, 24.21], [-5.32, 6.28, 22.69], [-6.23, 3.36, 22.27], [-6.06, 8.54, 39.29], [-4.8, 11.08, 39.25], [-3.68, 8.92, 37.6], [-2.35, 11.56, 36.45], [-5.44, 9.8, 35.42], [-4.11, 12.44, 34.27], [-3.0, 10.3, 32.63], [-4.37, 7.52, 32.57], [-5.45, 9.83, 29.22], [-4.16, 12.33, 29.16], [-3.05, 10.18, 27.52], [-4.48, 7.64, 26.4], [-4.83, 11.07, 25.27], [-6.23, 8.54, 24.21], [-2.51, 11.35, 22.37], [-3.78, 8.73, 22.43]], "relaxed_positions_A": [[-2.64, 5.28, 6.79], [-5.29, 7.92, 6.8], [-2.64, 7.92, 8.76], [-5.28, 5.28, 8.74], [-5.28, 7.92, 10.6], [-2.64, 5.28, 10.6], [-5.28, 5.28, 12.42], [-2.64, 7.92, 12.42], [-2.64, 5.28, 14.29], [-5.28, 7.92, 14.29], [-2.66, 7.98, 16.15], [-5.3, 5.31, 16.16], [-5.28, 8.05, 18.05], [-2.46, 5.33, 17.9], [-5.47, 5.17, 19.8], [-2.76, 7.89, 19.73], [-2.64, 10.56, 6.79], [-5.29, 13.2, 6.8], [-2.64, 13.2, 8.76], [-5.28, 10.56, 8.74], [-5.28, 13.2, 10.6], [-2.64, 10.57, 10.6], [-5.28, 10.56, 12.42], [-2.64, 13.2, 12.42], [-2.64, 10.56, 14.29], [-5.28, 13.2, 14.29], [-2.67, 13.19, 16.22], [-5.26, 10.58, 16.13], [-5.32, 13.19, 18.04], [-2.54, 10.56, 18.1], [-5.17, 10.66, 20.34], [-2.66, 13.27, 19.73], [-7.92, 5.28, 6.79], [-0.0, 2.64, 6.8], [-7.92, 7.92, 8.76], [-5.28, 15.84, 8.74], [0.0, 2.64, 10.6], [-7.92, 5.28, 10.6], [0.0, 0.0, 12.42], [-7.92, 7.92, 12.42], [-7.92, 5.28, 14.29], [0.0, 2.64, 14.29], [-7.91, 7.92, 16.18], [5.2, 10.56, 16.12], [0.0, 2.7, 17.95], [-8.19, 5.27, 18.0], [4.93, 10.64, 20.05], [-7.87, 7.79, 19.64], [-7.92, 10.56, 6.79], [-0.0, 7.92, 6.8], [2.64, 7.92, 8.76], [0.0, 5.28, 8.74], [0.0, 7.92, 10.6], [-7.92, 10.57, 10.6], [0.0, 5.28, 12.42], [2.64, 7.92, 12.42], [2.64, 5.28, 14.29], [0.0, 7.92, 14.29], [2.62, 7.9, 16.23], [0.07, 5.31, 16.14], [-0.07, 7.94, 18.2], [-7.76, 10.54, 18.06], [0.51, 4.98, 20.45], [2.57, 7.99, 19.76], [2.64, 10.56, 6.79], [-0.0, 13.2, 6.8], [-2.64, 2.64, 8.76], [0.0, 10.56, 8.74], [-5.28, 2.64, 10.6], [2.65, 10.57, 10.6], [0.0, 10.56, 12.42], [-2.64, 2.64, 12.42], [2.64, 10.56, 14.29], [-5.28, 2.64, 14.29], [-2.64, 2.61, 16.09], [-0.04, 10.53, 16.08], [0.0, 13.14, 17.86], [2.43, 10.56, 17.93], [0.15, 11.11, 20.4], [-2.63, 2.69, 19.48], [0.13, 12.06, 39.32], [-3.89, 4.04, 39.28], [-2.77, 1.88, 37.63], [-1.44, 4.52, 36.48], [-4.53, 2.76, 35.45], [-3.2, 5.4, 34.3], [-2.09, 3.25, 32.66], [1.82, 11.04, 32.6], [-4.53, 2.78, 29.25], [-3.25, 5.28, 29.19], [-2.14, 3.14, 27.55], [1.89, 11.04, 26.3], [-3.85, 3.97, 25.3], [0.13, 11.79, 24.14], [-2.58, 5.2, 20.7], [-2.44, 1.76, 22.21], [-2.51, 6.78, 39.32], [-1.25, 9.32, 39.28], [-0.13, 7.16, 37.63], [1.2, 9.8, 36.48], [-1.89, 8.04, 35.45], [-0.56, 10.68, 34.3], [0.56, 8.54, 32.66], [-0.82, 5.76, 32.6], [-1.89, 8.07, 29.25], [-0.61, 10.57, 29.19], [0.5, 8.42, 27.55], [-0.89, 5.77, 26.46], [-1.3, 9.27, 25.38], [-2.84, 6.66, 24.45], [1.14, 9.42, 22.76], [-0.5, 6.57, 22.89], [3.65, 10.3, 39.32], [-0.37, 2.27, 39.28], [-9.81, 5.4, 37.63], [-8.48, 8.04, 36.48], [-1.01, 1.0, 35.45], [0.32, 3.64, 34.3], [-9.13, 6.77, 32.66], [-5.22, 14.56, 32.6], [-1.01, 1.02, 29.25], [0.27, 3.52, 29.19], [-9.18, 6.66, 27.55], [-5.18, 14.55, 26.31], [-0.39, 2.29, 25.34], [3.64, 10.17, 24.1], [-8.62, 8.09, 22.54], [-9.53, 5.34, 22.76], [1.01, 5.02, 39.32], [2.27, 7.56, 39.28], [-7.17, 10.68, 37.63], [-5.84, 13.33, 36.48], [1.63, 6.28, 35.45], [2.96, 8.92, 34.3], [-6.49, 12.06, 32.66], [-7.86, 9.28, 32.6], [1.63, 6.31, 29.25], [2.91, 8.81, 29.19], [-6.54, 11.94, 27.55], [-7.83, 9.31, 26.51], [2.28, 7.51, 25.41], [1.0, 4.85, 24.45], [-5.8, 13.39, 22.22], [-7.46, 10.8, 22.5], [-3.39, 13.82, 39.32], [-7.41, 5.8, 39.28], [-6.29, 3.64, 37.63], [-4.96, 6.28, 36.48], [-8.05, 4.52, 35.45], [-6.72, 7.16, 34.3], [-5.61, 5.01, 32.66], [-1.7, 12.8, 32.6], [-8.06, 4.55, 29.25], [-6.77, 7.05, 29.19], [-5.66, 4.9, 27.55], [-1.62, 12.76, 26.31], [-7.41, 5.77, 25.42], [-3.39, 13.59, 24.2], [-5.26, 6.28, 22.81], [-6.14, 3.31, 22.3], [-6.03, 8.54, 39.32], [-4.77, 11.08, 39.28], [-3.65, 8.92, 37.63], [-2.32, 11.56, 36.48], [-5.41, 9.8, 35.45], [-4.08, 12.44, 34.3], [-2.97, 10.3, 32.66], [-4.34, 7.52, 32.6], [-5.41, 9.83, 29.25], [-4.13, 12.33, 29.19], [-3.02, 10.18, 27.55], [-4.47, 7.65, 26.47], [-4.8, 11.09, 25.32], [-6.2, 8.59, 24.24], [-2.46, 11.33, 22.39], [-3.76, 8.74, 22.53]], "largest_force_eV_per_A": 0.027}, "notes_on_the_results": {"warnings": ["The joined cell has rearranged, moving an atom of Te in HfTe₃ by 2.3 Å, and another search could end elsewhere.", "The crystals have begun to react or mix, and the values include that. These atoms have lost at least half of their shortest bonds to their own crystal, and are bonded to the other: 1 Te of HfTe₃ (from Hf to Mg)."]}, "run_times": ["structure search with the learned potential PET-MAD and D3 (176 atoms): 267 s on 16 vCPUs (AMD EPYC).", "r²SCAN+rVV10 relaxation of a slab in our DFT code, 5 runs (80 to 176 atoms): 36 to 942 s each on 16 vCPUs (AMD EPYC).", "r²SCAN+rVV10 single point of a slab in our DFT code, 2 runs (176 atoms): 364 to 628 s each on 60 vCPUs (AMD EPYC, Intel Xeon).", "r²SCAN+rVV10 single point of a slab in our DFT code, 3 runs (80 to 96 atoms): 56 to 296 s each on 16 vCPUs (AMD EPYC)."]}